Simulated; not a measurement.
{"formula": "SrNi2Ge2", "space_group": "I4/mmm", "property": "surface energy and work function", "of": {"face": "(1 0 3)", "termination": "Ni, with Ge at 0.47 Å beneath it as cut"}, "method": {"name": "r²SCAN on a slab", "program": "dft", "known_error": "In our r²SCAN tests, work functions were 0.2 eV too low on average and up to 0.7 (37 faces of 16 crystals), and five elements' mean surface energies within 21% of measurement; compounds' are untested."}, "notes": ["The slab has no spin, so any moment that Ni would take up at the face is left out.", "The surface stress is rough: in our test on one face of a metal, it went from 0.8 to 1.9 N/m with the mesh and the thickness.", "The cut breaks 17.9 Sr–Ni (3.32 Å), 11.9 Sr–Ge (3.29 Å) and 6.0 Ni–Ge (2.35 Å) bonds per nm², for the two new faces together.", "The slab is bare and stoichiometric. A learned potential (PET-OMat) chose its cut and starting positions, from which r²SCAN relaxed it. A reconstruction may have been missed, and no other thickness was tried."], "structure": {"cell": {"a": 4.15, "c": 10.359}, "sites": [["Sr", "2a", 0, 0, 0], ["Ni", "4d", 0, 0.5, 0.25], ["Ge", "4e", 0, 0, 0.357]], "relaxed_in": "r²SCAN", "starting_structure": "a calculated one from the Materials Project", "slab": {"atoms": 30, "thickness_A": 15.9, "surface_cell": {"a": 4.15, "b": 8.36, "gamma": 104.4}}}, "values": {"surface_energy_J_per_m2": 0.9, "work_function_eV": 3.52, "tensile_surface_stress_averaged_over_directions_N_per_m": -0.7, "outer_atoms_move_out_from_slab_middle_A": {"Ni": -0.47}}, "ground_state": {"method": "r²SCAN", "program": "dft", "energy_above_hull_meV_per_atom": 0, "magnetic_order": "none"}, "run_times": {"this_property": ["The learned potential PET-OMat, first guess at the structure, which DFT may not use (5 atoms): 8 s on 4 vCPUs (Intel Xeon).", "The learned potential PET-OMat, screening and relaxations of candidate slabs, 3 runs (at most 112 atoms): from 41 s (1 face) to 3.5 min (12 faces) on 16 vCPUs (AMD EPYC), summing to 5.0 min.", "r²SCAN relaxation in a fixed cell (30 atoms, 45 k-points, cell with vacuum, 6 steps): 5 s on one H100 GPU.", "r²SCAN relaxation in a fixed cell (15 atoms, 81 k-points, cell with vacuum, 4 steps): 52 s on 4 vCPUs (Intel Xeon Platinum 8259CL).", "r²SCAN relaxation in a fixed cell, 3 runs (cell with vacuum): from 37 s (20 atoms, 81 k-points, 6 steps) to 88 s (40 atoms, 35 k-points, 5 steps) on 16 vCPUs (AMD EPYC), summing to 2.9 min.", "r²SCAN single point, 5 runs: from 35 s (5 atoms, 2,548 k-points) to 4.3 min (30 atoms, 98 k-points, cell with vacuum) on 4 vCPUs, summing to 7.9 min.", "r²SCAN single point, 5 runs: from 30 s (10 atoms, 1,300 k-points) to 1.7 min (40 atoms, 70 k-points, cell with vacuum) on 16 vCPUs (AMD EPYC), summing to 4.4 min.", "Together these used 3.9 vCPU-hours and 5 s of an H100.", "These runs were for 5 cuts of its faces together."]}}